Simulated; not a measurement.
{"pair": "B–Ne", "atomic_numbers": [5, 10], "series": ["Short-range repulsion between B and another atom", "Short-range repulsion between Ne and another atom"], "about": "The energy of two neutral atoms as they're pushed together, over that of the separate atoms in the same method. It sets how an ion scatters and slows in plasma etching, sputtering and implantation. Each value is that of the lowest electronic state found with the nuclei at rest. A real collision can be too fast to stay in that state, and can eject electrons, and in a solid the neighbours change the last few eV.", "method": "All-electron calculations in PySCF, spin-unrestricted, with scalar relativity (spin-free X2C), Gaussian nuclei, density fitting and no spin–orbit coupling. The basis is Dyall's uncontracted all-electron triple-zeta one, to which we added even-tempered diffuse functions, and d and f functions in its gaps. It has no counterpoise correction. Of the functionals, r²SCAN is the main one, and only ωB97M-V has a term for dispersion.", "search": "At each distance r²SCAN searched the spins and the numbers of filled σ, π, δ and φ orbitals, in the like double-zeta basis, with real orbitals and the symmetry C2v. It moved one electron at a time, tried the neighbouring distances' configurations and orbitals, and tried opposite spins on the two atoms. The other methods ranked up to twelve of its configurations within 2 eV of its lowest, in that basis. Its own lowest few and each of theirs were then run in the triple-zeta basis, where each method gives its lowest. They all start from r²SCAN's orbitals, so they can miss a state that it puts higher or lacks, as where Hartree–Fock would part the two spins further, or slide into another of the same symmetry. No solution's stability was tested, so one may be a saddle point, and too high. For each free atom, up to eight within 2 eV were run in every method. A d-block atom was also run from every high-spin filling of its s and d orbitals, and of their hybrids. Under about 100 eV, Hartree–Fock then made a like search of its own for the pair, and gives the lower of its two results. MP2 and CCSD(T) weren't run on that search's states.", "correlated_methods": "CCSD(T) is unrestricted MP2 in the triple-zeta basis, plus the difference between CCSD(T) and MP2 in the double-zeta one, without its highest empty orbitals. For the pair it's the lowest over the configurations that are lowest in r²SCAN, ωB97M-V or MP2. A run with an amplitude over 0.6 has broken down, and isn't counted, for the pair or for an atom. CCSD(T) also needs the same Hartree–Fock determinant in both bases. So under 100 eV it isn't given where a jump in the difference between their MP2 correlation energies suggests otherwise, as at about 0.2% of points. MP2 and CCSD(T) correlate all 15 electrons.", "formulas": "ZBL, Kr–C and Molière aren't calculations of this pair. They're the general screened Coulomb formulas that simulators of sputtering and implantation use, with the last two on Firsov's screening length, as in SDTrimSP's manual (Mutzke et al., report IPP 2019-02).", "numerical_checks": "A sample of 89 pairs was searched again, about twice as widely. Atoms with open d shells are the hardest to search, and there is one such atom in 39 of those pairs, and two in 14. Of the sample's 1845 distances, the second search was over 0.05 eV lower at 5 (at worst by 0.08 eV, for Mg–La at 2.2 Å, or 4% of its energy of 2.11 eV), and the first at 4 (at worst by 0.12 eV, for Br–Zr at 2 Å, or 7.1% of its energy of -1.67 eV). At 24 test geometries of 12 pairs, a much finer grid, exact integrals on the same density, and dropping fewer nearly dependent functions each moved r²SCAN's repulsion by at most 0.004 eV, and at most 0.7%.", "lab_check": "This sort of pair hasn't been checked against measurements, which we have only for pairs of noble gases. Pairs of noble gases missed our check against 26 curves of 14 pairs, which were fitted to the scattering of fast beams between 1954 and 1974, and mostly come from one review (Leonas, Sov. Phys. Usp. 15, 266 (1973)). At the middles of those curves, from 0.4 to 78 eV, r²SCAN's closest approach is off by a mean 5.4% (the mark was 5%, the signed mean is +3.7% and the worst 13%), CCSD(T)'s by 5.4% and the ZBL formula's by 9.7%. In its changes between pairs, of a mean 0.61 Å, r²SCAN is off by 21% (the mark was a third), with the right sign in 219 of the 222 over 0.1 Å.", "doubts": ["Some of these results are doubtful; see the notes after them."], "free_atoms_in_r²SCAN": {"B": {"spin": 1, "highest_filled_level_eV": -4.58}, "Ne": {"spin": 0, "highest_filled_level_eV": -13.97}}, "energies_eV": [{"distance_Å": 0.05, "r²SCAN": 10370.5, "LDA": 10371.0, "PBE0": 10371.4, "ωB97M-V": 10372.0, "Hartree–Fock": 10372.4, "MP2": 10371.7, "CCSD(T)": 10371.8, "ZBL": 10147.8, "Kr–C": 10615.9, "Molière": 10107.9}, {"distance_Å": 0.07, "r²SCAN": 6648.7, "LDA": 6647.0, "PBE0": 6649.6, "ωB97M-V": 6650.6, "Hartree–Fock": 6651.9, "MP2": 6650.6, "CCSD(T)": 6650.6, "ZBL": 6431.3, "Kr–C": 6792.2, "Molière": 6459.4}, {"distance_Å": 0.1, "r²SCAN": 3992.2, "LDA": 3989.3, "PBE0": 3993.0, "ωB97M-V": 3994.3, "Hartree–Fock": 3995.5, "MP2": 3994.2, "CCSD(T)": 3994.2, "ZBL": 3818.7, "Kr–C": 4075.4, "Molière": 3883.6}, {"distance_Å": 0.125, "r²SCAN": 2815.0, "LDA": 2811.9, "PBE0": 2815.5, "ωB97M-V": 2816.6, "Hartree–Fock": 2817.1, "MP2": 2816.4, "CCSD(T)": 2816.4, "ZBL": 2690.7, "Kr–C": 2893.1, "Molière": 2762.7}, {"distance_Å": 0.15, "r²SCAN": 2069.7, "LDA": 2066.8, "PBE0": 2070.1, "ωB97M-V": 2071.1, "Hartree–Fock": 2070.9, "MP2": 2070.6, "CCSD(T)": 2070.7, "ZBL": 1988.7, "Kr–C": 2154.5, "Molière": 2060.7}, {"distance_Å": 0.2, "r²SCAN": 1223.0, "LDA": 1220.2, "PBE0": 1223.0, "ωB97M-V": 1224.1, "Hartree–Fock": 1223.1, "MP2": 1223.2, "CCSD(T)": 1223.5, "ZBL": 1191.2, "Kr–C": 1313.2, "Molière": 1259.0}, {"distance_Å": 0.25, "r²SCAN": 793.5, "LDA": 790.4, "PBE0": 793.2, "ωB97M-V": 794.2, "Hartree–Fock": 793.2, "MP2": 793.5, "CCSD(T)": 793.7, "ZBL": 772.4, "Kr–C": 869.4, "Molière": 836.7}, {"distance_Å": 0.3, "r²SCAN": 556.1, "LDA": 552.9, "PBE0": 555.7, "ωB97M-V": 556.7, "Hartree–Fock": 555.9, "MP2": 556.2, "CCSD(T)": 556.4, "ZBL": 527.7, "Kr–C": 607.6, "Molière": 589.1}, {"distance_Å": 0.35, "r²SCAN": 409.4, "LDA": 405.6, "PBE0": 409.1, "ωB97M-V": 409.9, "Hartree–Fock": 410.5, "MP2": 410.3, "CCSD(T)": 410.5, "ZBL": 374.4, "Kr–C": 441.2, "Molière": 432.9}, {"distance_Å": 0.4, "r²SCAN": 300.8, "LDA": 297.6, "PBE0": 300.6, "ωB97M-V": 301.0, "Hartree–Fock": 303.2, "MP2": 301.8, "CCSD(T)": 302.2, "ZBL": 273.5, "Kr–C": 329.5, "Molière": 328.7}, {"distance_Å": 0.45, "r²SCAN": 220.4, "LDA": 217.7, "PBE0": 220.2, "ωB97M-V": 220.6, "Hartree–Fock": 222.0, "MP2": 221.0, "CCSD(T)": 221.4, "ZBL": 204.5, "Kr–C": 251.6, "Molière": 256.1}, {"distance_Å": 0.5, "r²SCAN": 161.5, "LDA": 159.2, "PBE0": 161.2, "ωB97M-V": 161.5, "Hartree–Fock": 162.4, "MP2": 161.8, "CCSD(T)": 162.1, "ZBL": 156.0, "Kr–C": 195.5, "Molière": 203.5}, {"distance_Å": 0.6, "r²SCAN": 87.49, "LDA": 85.75, "PBE0": 87.23, "ωB97M-V": 87.46, "Hartree–Fock": 87.85, "MP2": 87.54, "CCSD(T)": 87.82, "ZBL": 95.05, "Kr–C": 123.0, "Molière": 134.6}, {"distance_Å": 0.7, "r²SCAN": 48.69, "LDA": 47.34, "PBE0": 48.6, "ωB97M-V": 48.76, "Hartree–Fock": 48.97, "MP2": 48.8, "CCSD(T)": 49.03, "ZBL": 60.85, "Kr–C": 80.83, "Molière": 92.89}, {"distance_Å": 0.8, "r²SCAN": 27.8, "LDA": 26.66, "PBE0": 27.75, "ωB97M-V": 27.88, "Hartree–Fock": 28.41, "MP2": 28.08, "CCSD(T)": 28.24, "ZBL": 40.44, "Kr–C": 54.91, "Molière": 66.02}, {"distance_Å": 0.9, "r²SCAN": 16.43, "LDA": 15.46, "PBE0": 16.4, "ωB97M-V": 16.52, "Hartree–Fock": 17.02, "MP2": 16.7, "CCSD(T)": 16.82, "ZBL": 27.67, "Kr–C": 38.32, "Molière": 47.89}, {"distance_Å": 1.0, "r²SCAN": 10.14, "LDA": 9.301, "PBE0": 10.13, "ωB97M-V": 10.24, "Hartree–Fock": 10.71, "MP2": 10.41, "CCSD(T)": 10.5, "ZBL": 19.37, "Kr–C": 27.35, "Molière": 35.27}, {"distance_Å": 1.1, "r²SCAN": 6.58, "LDA": 5.861, "PBE0": 6.589, "ωB97M-V": 6.688, "Hartree–Fock": 7.156, "MP2": 6.859, "CCSD(T)": 6.922, "ZBL": 13.83, "Kr–C": 19.88, "Molière": 26.28}, {"distance_Å": 1.2, "r²SCAN": 4.507, "LDA": 3.882, "PBE0": 4.532, "ωB97M-V": 4.619, "Hartree–Fock": 5.089, "MP2": 4.793, "CCSD(T)": 4.838, "ZBL": 10.02, "Kr–C": 14.69, "Molière": 19.76}, {"distance_Å": 1.3, "r²SCAN": 3.235, "LDA": 2.684, "PBE0": 3.268, "ωB97M-V": 3.345, "Hartree–Fock": 3.818, "MP2": 3.522, "CCSD(T)": 3.553, "ZBL": 7.365, "Kr–C": 10.99, "Molière": 14.97}, {"distance_Å": 1.4, "r²SCAN": 2.399, "LDA": 1.905, "PBE0": 2.433, "ωB97M-V": 2.499, "Hartree–Fock": 2.967, "MP2": 2.679, "CCSD(T)": 2.699, "ZBL": 5.477, "Kr–C": 8.317, "Molière": 11.41}, {"distance_Å": 1.5, "r²SCAN": 1.811, "LDA": 1.361, "PBE0": 1.838, "ωB97M-V": 1.894, "Hartree–Fock": 2.341, "MP2": 2.07, "CCSD(T)": 2.083, "ZBL": 4.116, "Kr–C": 6.353, "Molière": 8.744}, {"distance_Å": 1.6, "r²SCAN": 1.372, "LDA": 0.963, "PBE0": 1.391, "ωB97M-V": 1.437, "Hartree–Fock": 1.849, "MP2": 1.604, "CCSD(T)": 1.61, "ZBL": 3.124, "Kr–C": 4.892, "Molière": 6.731}, {"distance_Å": 1.8, "r²SCAN": 0.768, "LDA": 0.445, "PBE0": 0.778, "ωB97M-V": 0.808, "Hartree–Fock": 1.122, "MP2": 0.939, "CCSD(T)": 0.936, "ZBL": 1.847, "Kr–C": 2.957, "Molière": 4.034}, {"distance_Å": 2.0, "r²SCAN": 0.404, "LDA": 0.168, "PBE0": 0.416, "ωB97M-V": 0.432, "Hartree–Fock": 0.651, "MP2": 0.522, "CCSD(T)": 0.516, "ZBL": 1.127, "Kr–C": 1.823, "Molière": 2.448}, {"distance_Å": 2.2, "r²SCAN": 0.198, "LDA": 0.032, "PBE0": 0.211, "ωB97M-V": 0.218, "Hartree–Fock": 0.364, "MP2": 0.274, "CCSD(T)": 0.269, "ZBL": 0.707, "Kr–C": 1.141, "Molière": 1.5}, {"distance_Å": 2.4, "r²SCAN": 0.089, "LDA": -0.026, "PBE0": 0.099, "ωB97M-V": 0.101, "Hartree–Fock": 0.198, "MP2": 0.135, "CCSD(T)": 0.132, "ZBL": 0.455, "Kr–C": 0.722, "Molière": 0.927}, {"distance_Å": 2.6, "r²SCAN": 0.034, "LDA": -0.044, "PBE0": 0.042, "ωB97M-V": 0.041, "Hartree–Fock": 0.105, "MP2": 0.061, "CCSD(T)": 0.06, "ZBL": 0.299, "Kr–C": 0.461, "Molière": 0.577}], "closest_approach": {"about": "The turning point of a head-on collision with that energy in the centre-of-mass frame, by interpolating each method's energies.", "values": [{"energy_eV": 1, "distance_Å": {"r²SCAN": 1.711, "LDA": 1.589, "PBE0": 1.715, "ωB97M-V": 1.727, "Hartree–Fock": 1.844, "MP2": 1.777, "CCSD(T)": 1.777, "ZBL": 2.05, "Kr–C": 2.257, "Molière": 2.368}, "formulas'_errors_in_%_of_r²SCAN's_distance": {"ZBL": 19.9, "Kr–C": 32.0, "Molière": 38.5}, "of_the_methods_but_Hartree–Fock": {"spread_in_%_of_r²SCAN's_distance": 11.0, "against_ZBL": "all stop the atoms closer together"}}, {"energy_eV": 3, "distance_Å": {"r²SCAN": 1.324, "LDA": 1.269, "PBE0": 1.328, "ωB97M-V": 1.336, "Hartree–Fock": 1.395, "MP2": 1.358, "CCSD(T)": 1.361, "ZBL": 1.615, "Kr–C": 1.794, "Molière": 1.918}, "formulas'_errors_in_%_of_r²SCAN's_distance": {"ZBL": 21.9, "Kr–C": 35.5, "Molière": 44.8}, "of_the_methods_but_Hartree–Fock": {"spread_in_%_of_r²SCAN's_distance": 6.9, "against_ZBL": "all stop the atoms closer together"}}, {"energy_eV": 10, "distance_Å": {"r²SCAN": 1.003, "LDA": 0.985, "PBE0": 1.003, "ωB97M-V": 1.005, "Hartree–Fock": 1.016, "MP2": 1.009, "CCSD(T)": 1.011, "ZBL": 1.201, "Kr–C": 1.333, "Molière": 1.449}, "formulas'_errors_in_%_of_r²SCAN's_distance": {"ZBL": 19.7, "Kr–C": 33.0, "Molière": 44.5}, "of_the_methods_but_Hartree–Fock": {"spread_in_%_of_r²SCAN's_distance": 2.6, "against_ZBL": "all stop the atoms closer together"}}, {"energy_eV": 30, "distance_Å": {"r²SCAN": 0.786, "LDA": 0.779, "PBE0": 0.786, "ωB97M-V": 0.786, "Hartree–Fock": 0.79, "MP2": 0.788, "CCSD(T)": 0.789, "ZBL": 0.878, "Kr–C": 0.972, "Molière": 1.055}, "formulas'_errors_in_%_of_r²SCAN's_distance": {"ZBL": 11.7, "Kr–C": 23.7, "Molière": 34.2}, "of_the_methods_but_Hartree–Fock": {"spread_in_%_of_r²SCAN's_distance": 1.2, "against_ZBL": "all stop the atoms closer together"}}, {"energy_eV": 100, "distance_Å": {"r²SCAN": 0.578, "LDA": 0.575, "PBE0": 0.577, "ωB97M-V": 0.578, "Hartree–Fock": 0.578, "MP2": 0.578, "CCSD(T)": 0.578, "ZBL": 0.589, "Kr–C": 0.648, "Molière": 0.679}, "formulas'_errors_in_%_of_r²SCAN's_distance": {"ZBL": 2.0, "Kr–C": 12.2, "Molière": 17.6}, "of_the_methods_but_Hartree–Fock": {"spread_in_%_of_r²SCAN's_distance": 0.6, "against_ZBL": "all stop the atoms closer together"}}, {"energy_eV": 300, "distance_Å": {"r²SCAN": 0.4004, "LDA": 0.3987, "PBE0": 0.4003, "ωB97M-V": 0.4006, "Hartree–Fock": 0.4017, "MP2": 0.401, "CCSD(T)": 0.4012, "ZBL": 0.3848, "Kr–C": 0.417, "Molière": 0.4178}, "formulas'_errors_in_%_of_r²SCAN's_distance": {"ZBL": -3.9, "Kr–C": 4.1, "Molière": 4.3}, "of_the_methods_but_Hartree–Fock": {"spread_in_%_of_r²SCAN's_distance": 0.6, "against_ZBL": "all stop the atoms farther apart"}}, {"energy_eV": 1000, "distance_Å": {"r²SCAN": 0.2221, "LDA": 0.2218, "PBE0": 0.2221, "ωB97M-V": 0.2222, "Hartree–Fock": 0.2221, "MP2": 0.2221, "CCSD(T)": 0.2221, "ZBL": 0.2193, "Kr–C": 0.2321, "Molière": 0.2272}, "formulas'_errors_in_%_of_r²SCAN's_distance": {"ZBL": -1.2, "Kr–C": 4.5, "Molière": 2.3}, "of_the_methods_but_Hartree–Fock": {"spread_in_%_of_r²SCAN's_distance": 0.2, "against_ZBL": "all stop the atoms farther apart"}}, {"energy_eV": 3000, "distance_Å": {"r²SCAN": 0.1202, "LDA": 0.1201, "PBE0": 0.1202, "ωB97M-V": 0.1202, "Hartree–Fock": 0.1202, "MP2": 0.1202, "CCSD(T)": 0.1202, "ZBL": 0.1168, "Kr–C": 0.1222, "Molière": 0.1186}, "formulas'_errors_in_%_of_r²SCAN's_distance": {"ZBL": -2.8, "Kr–C": 1.6, "Molière": -1.3}, "of_the_methods_but_Hartree–Fock": {"spread_in_%_of_r²SCAN's_distance": 0.1, "against_ZBL": "all stop the atoms farther apart"}}]}, "momentum_transfer_cross_section": {"about": "The classical scattering integral of 1 − cos θ over the impact area, at that energy in the centre-of-mass frame, by our own quadrature. A calculated curve counts only where it's positive, so the pair's attraction is left out. The nuclear stopping is the energy that the moving atom loses to one at rest, integrated over the impact area, and so is that area times half its loss in a head-on collision. It's for the elements' mean masses, and leaves out electronic stopping.", "values": [{"energy_eV": 100, "area_Å²": {"r²SCAN": 1.28, "LDA": 1.26, "PBE0": 1.28, "ωB97M-V": 1.28, "Hartree–Fock": 1.28, "MP2": 1.28, "CCSD(T)": 1.28, "ZBL": 1.43, "Kr–C": 1.75, "Molière": 1.99}, "formulas'_errors_in_%_of_r²SCAN's_area": {"ZBL": 12.2, "Kr–C": 36.7, "Molière": 56.1}, "nuclear_stopping": {"B on Ne": {"energy_in_the_laboratory_eV": 154, "eV_Å²": {"r²SCAN": 89.2, "ZBL": 100.0}}, "Ne on B": {"energy_in_the_laboratory_eV": 287, "eV_Å²": {"r²SCAN": 166.0, "ZBL": 187.0}}}}, {"energy_eV": 300, "area_Å²": {"r²SCAN": 0.671, "LDA": 0.666, "PBE0": 0.671, "ωB97M-V": 0.671, "Hartree–Fock": 0.673, "MP2": 0.672, "CCSD(T)": 0.673, "ZBL": 0.649, "Kr–C": 0.775, "Molière": 0.816}, "formulas'_errors_in_%_of_r²SCAN's_area": {"ZBL": -3.3, "Kr–C": 15.5, "Molière": 21.5}, "nuclear_stopping": {"B on Ne": {"energy_in_the_laboratory_eV": 461, "eV_Å²": {"r²SCAN": 141.0, "ZBL": 136.0}}, "Ne on B": {"energy_in_the_laboratory_eV": 860, "eV_Å²": {"r²SCAN": 262.0, "ZBL": 254.0}}}}, {"energy_eV": 1000, "area_Å²": {"r²SCAN": 0.246, "LDA": 0.244, "PBE0": 0.246, "ωB97M-V": 0.246, "Hartree–Fock": 0.246, "MP2": 0.246, "CCSD(T)": 0.246, "ZBL": 0.233, "Kr–C": 0.267, "Molière": 0.262}, "formulas'_errors_in_%_of_r²SCAN's_area": {"ZBL": -5.2, "Kr–C": 8.7, "Molière": 6.5}, "nuclear_stopping": {"B on Ne": {"energy_in_the_laboratory_eV": 1536, "eV_Å²": {"r²SCAN": 171.0, "ZBL": 163.0}}, "Ne on B": {"energy_in_the_laboratory_eV": 2867, "eV_Å²": {"r²SCAN": 320.0, "ZBL": 303.0}}}}, {"energy_eV": 3000, "area_Å²": {"r²SCAN": 0.0793, "LDA": 0.0791, "PBE0": 0.0793, "ωB97M-V": 0.0793, "Hartree–Fock": 0.0793, "MP2": 0.0793, "CCSD(T)": 0.0793, "ZBL": 0.0756, "Kr–C": 0.084, "Molière": 0.0802}, "formulas'_errors_in_%_of_r²SCAN's_area": {"ZBL": -4.6, "Kr–C": 6.0, "Molière": 1.2}, "nuclear_stopping": {"B on Ne": {"energy_in_the_laboratory_eV": 4607, "eV_Å²": {"r²SCAN": 166.0, "ZBL": 158.0}}, "Ne on B": {"energy_in_the_laboratory_eV": 8600, "eV_Å²": {"r²SCAN": 310.0, "ZBL": 295.0}}}}]}, "electronic_states": {"about": "In r²SCAN. The screening is the energy as a share of the bare nuclei's repulsion. The spin is the excess of electrons with one spin over those with the other, or 2S. Where S² is well over S(S + 1), the determinant mixes several spin states, and its spin needn't be the true ground state's. Other methods' spins are given where their lowest configuration's differs. A dipole is positive if the second atom's end is. The next configuration's energy is over the lowest's, and is given only where one that was run lies within 1 eV. It has to differ in its numbers of σ, π, δ or φ electrons, or of doubly filled orbitals.", "values": [{"distance_Å": 0.05, "screening": 0.72, "electrons": "9 σ, 6 π", "spin": 3, "S²": 3.75, "highest_filled_level_eV": -6.8, "dipole_D": 0.35, "spin_in_other_methods": {"ωB97M-V": 1}, "next_configuration_eV": 0.38, "starts_tried": 9}, {"distance_Å": 0.07, "screening": 0.646, "electrons": "10 σ, 5 π", "spin": 1, "S²": 0.76, "highest_filled_level_eV": -6.08, "dipole_D": -0.75, "spin_in_other_methods": {"Hartree–Fock": 3}, "next_configuration_eV": 0.54, "starts_tried": 9}, {"distance_Å": 0.1, "screening": 0.554, "electrons": "10 σ, 5 π", "spin": 1, "S²": 0.77, "highest_filled_level_eV": -5.67, "dipole_D": -1.35, "spin_in_other_methods": {"Hartree–Fock": 3}, "next_configuration_eV": 0.48, "starts_tried": 9}, {"distance_Å": 0.125, "screening": 0.489, "electrons": "10 σ, 5 π", "spin": 1, "S²": 0.77, "highest_filled_level_eV": -5.49, "dipole_D": -1.79, "spin_in_other_methods": {"Hartree–Fock": 3}, "next_configuration_eV": 0.05, "starts_tried": 9}, {"distance_Å": 0.15, "screening": 0.431, "electrons": "9 σ, 6 π", "spin": 3, "S²": 3.75, "highest_filled_level_eV": -5.55, "dipole_D": -0.51, "spin_in_other_methods": {"LDA": 1, "ωB97M-V": 1, "CCSD(T)": 1}, "next_configuration_eV": 0.29, "starts_tried": 10}, {"distance_Å": 0.2, "screening": 0.34, "electrons": "9 σ, 6 π", "spin": 3, "S²": 3.75, "highest_filled_level_eV": -5.34, "dipole_D": -0.91, "next_configuration_eV": 0.73, "starts_tried": 7}, {"distance_Å": 0.25, "screening": 0.276, "electrons": "9 σ, 6 π", "spin": 3, "S²": 3.75, "highest_filled_level_eV": -5.23, "dipole_D": -1.1, "next_configuration_eV": 0.97, "starts_tried": 9}, {"distance_Å": 0.3, "screening": 0.232, "electrons": "9 σ, 6 π", "spin": 3, "S²": 3.75, "highest_filled_level_eV": -5.16, "dipole_D": -1.11, "next_configuration_eV": 0.95, "starts_tried": 9}, {"distance_Å": 0.35, "screening": 0.199, "electrons": "10 σ, 5 π", "spin": 3, "S²": 3.75, "highest_filled_level_eV": -3.81, "dipole_D": -1.57, "spin_in_other_methods": {"LDA": 1, "ωB97M-V": 1, "CCSD(T)": 1}, "next_configuration_eV": 0.13, "starts_tried": 12}, {"distance_Å": 0.4, "screening": 0.167, "electrons": "11 σ, 4 π", "spin": 1, "S²": 0.75, "highest_filled_level_eV": -2.88, "dipole_D": -2.83, "next_configuration_eV": 0.73, "starts_tried": 7}, {"distance_Å": 0.45, "screening": 0.138, "electrons": "11 σ, 4 π", "spin": 1, "S²": 0.75, "highest_filled_level_eV": -2.75, "dipole_D": -3.04, "next_configuration_eV": 0.69, "starts_tried": 6}, {"distance_Å": 0.5, "screening": 0.112, "electrons": "11 σ, 4 π", "spin": 1, "S²": 0.75, "highest_filled_level_eV": -2.69, "dipole_D": -3.16, "next_configuration_eV": 0.61, "starts_tried": 6}, {"distance_Å": 0.6, "screening": 0.0729, "electrons": "11 σ, 4 π", "spin": 1, "S²": 0.75, "highest_filled_level_eV": -2.61, "dipole_D": -3.28, "next_configuration_eV": 0.34, "starts_tried": 6}, {"distance_Å": 0.7, "screening": 0.0473, "electrons": "10 σ, 5 π", "spin": 1, "S²": 0.75, "highest_filled_level_eV": -2.17, "dipole_D": 3.99, "next_configuration_eV": 0.13, "starts_tried": 6}, {"distance_Å": 0.8, "screening": 0.0309, "electrons": "10 σ, 5 π", "spin": 1, "S²": 0.76, "highest_filled_level_eV": -2.28, "dipole_D": 4.53, "next_configuration_eV": 0.77, "starts_tried": 6}, {"distance_Å": 0.9, "screening": 0.0205, "electrons": "10 σ, 5 π", "spin": 1, "S²": 0.76, "highest_filled_level_eV": -2.54, "dipole_D": 4.65, "starts_tried": 7}, {"distance_Å": 1.0, "screening": 0.0141, "electrons": "10 σ, 5 π", "spin": 1, "S²": 0.76, "highest_filled_level_eV": -2.88, "dipole_D": 4.56, "starts_tried": 7}, {"distance_Å": 1.1, "screening": 0.0101, "electrons": "10 σ, 5 π", "spin": 1, "S²": 0.76, "highest_filled_level_eV": -3.2, "dipole_D": 4.38, "starts_tried": 7}, {"distance_Å": 1.2, "screening": 0.00751, "electrons": "10 σ, 5 π", "spin": 1, "S²": 0.76, "highest_filled_level_eV": -3.45, "dipole_D": 4.11, "starts_tried": 7}, {"distance_Å": 1.3, "screening": 0.00584, "electrons": "10 σ, 5 π", "spin": 1, "S²": 0.76, "highest_filled_level_eV": -3.65, "dipole_D": 3.78, "starts_tried": 7}, {"distance_Å": 1.4, "screening": 0.00467, "electrons": "10 σ, 5 π", "spin": 1, "S²": 0.76, "highest_filled_level_eV": -3.79, "dipole_D": 3.38, "starts_tried": 7}, {"distance_Å": 1.5, "screening": 0.00377, "electrons": "10 σ, 5 π", "spin": 1, "S²": 0.76, "highest_filled_level_eV": -3.9, "dipole_D": 2.95, "starts_tried": 7}, {"distance_Å": 1.6, "screening": 0.00305, "electrons": "10 σ, 5 π", "spin": 1, "S²": 0.76, "highest_filled_level_eV": -3.99, "dipole_D": 2.52, "starts_tried": 7}, {"distance_Å": 1.8, "screening": 0.00192, "electrons": "10 σ, 5 π", "spin": 1, "S²": 0.76, "highest_filled_level_eV": -4.14, "dipole_D": 1.72, "starts_tried": 7}, {"distance_Å": 2.0, "screening": 0.00112, "electrons": "10 σ, 5 π", "spin": 1, "S²": 0.76, "highest_filled_level_eV": -4.28, "dipole_D": 1.11, "next_configuration_eV": 0.95, "starts_tried": 7}, {"distance_Å": 2.2, "screening": 0.000606, "electrons": "10 σ, 5 π", "spin": 1, "S²": 0.76, "highest_filled_level_eV": -4.38, "dipole_D": 0.7, "next_configuration_eV": 0.57, "starts_tried": 7}, {"distance_Å": 2.4, "screening": 0.000296, "electrons": "10 σ, 5 π", "spin": 1, "S²": 0.76, "highest_filled_level_eV": -4.46, "dipole_D": 0.42, "next_configuration_eV": 0.33, "starts_tried": 7}, {"distance_Å": 2.6, "screening": 0.000124, "electrons": "10 σ, 5 π", "spin": 1, "S²": 0.76, "highest_filled_level_eV": -4.51, "dipole_D": 0.25, "next_configuration_eV": 0.19, "starts_tried": 7}]}, "convergence_with_the_basis": [{"distance_Å": 0.125, "r²SCAN_eV": {"double_zeta": 2819.3, "triple_zeta": 2815.0, "quadruple_zeta": 2814.8}, "triple_over_quadruple_in_%": 0.0}, {"distance_Å": 0.4, "r²SCAN_eV": {"double_zeta": 303.3, "triple_zeta": 300.8, "quadruple_zeta": 300.6}, "triple_over_quadruple_in_%": 0.0}, {"distance_Å": 0.8, "r²SCAN_eV": {"double_zeta": 28.37, "triple_zeta": 27.8, "quadruple_zeta": 27.77}, "triple_over_quadruple_in_%": 0.1}, {"distance_Å": 1.3, "r²SCAN_eV": {"double_zeta": 3.404, "triple_zeta": 3.235, "quadruple_zeta": 3.219}, "triple_over_quadruple_in_%": 0.5}], "against_VASP": {"about": "How close VASP's PAW files can come. These are other runs than those above: r²SCAN without spin and with Fermi smearing of 0.3 eV, for the pair and its atoms, so that both codes treat spin and occupations alike. The values are free energies. VASP had its PBE-made files, a cubic box of 11 Å and the stated cutoff. Its error is against PySCF with all electrons, and includes those of its frozen cores, its overlapping spheres, its cutoff and its box, and that of PySCF's basis. The box's reached 3.5% in tests with Cs, at 3 eV. VASP's error is given as a percentage only where the all-electron repulsion is over 3 eV. A null is a run that didn't converge or finish, as VASP's may not where its spheres overlap far.", "values": [{"distance_Å": 0.45, "all_electrons_eV": 220.4, "VASP_eV": {"B and Ne at 400 eV": 247.6, "B_h_GW and Ne_GW at 900 eV": 176.5}, "error_in_%": {"B and Ne at 400 eV": 12.4, "B_h_GW and Ne_GW at 900 eV": -19.9}}, {"distance_Å": 0.5, "all_electrons_eV": 161.3, "VASP_eV": {"B and Ne at 400 eV": 183.2, "B_h_GW and Ne_GW at 900 eV": 127.9}, "error_in_%": {"B and Ne at 400 eV": 13.5, "B_h_GW and Ne_GW at 900 eV": -20.8}}, {"distance_Å": 0.6, "all_electrons_eV": 87.26, "VASP_eV": {"B and Ne at 400 eV": 98.84, "B_h_GW and Ne_GW at 900 eV": 71.42}, "error_in_%": {"B and Ne at 400 eV": 13.3, "B_h_GW and Ne_GW at 900 eV": -18.1}}, {"distance_Å": 0.7, "all_electrons_eV": 48.3, "VASP_eV": {"B and Ne at 400 eV": 52.73, "B_h_GW and Ne_GW at 900 eV": 42.54}, "error_in_%": {"B and Ne at 400 eV": 9.2, "B_h_GW and Ne_GW at 900 eV": -11.9}}, {"distance_Å": 0.8, "all_electrons_eV": 27.56, "VASP_eV": {"B and Ne at 400 eV": 28.65, "B_h_GW and Ne_GW at 900 eV": 25.92}, "error_in_%": {"B and Ne at 400 eV": 4.0, "B_h_GW and Ne_GW at 900 eV": -5.9}}, {"distance_Å": 0.9, "all_electrons_eV": 16.28, "VASP_eV": {"B and Ne at 400 eV": 16.47, "B_h_GW and Ne_GW at 900 eV": 15.95}, "error_in_%": {"B and Ne at 400 eV": 1.1, "B_h_GW and Ne_GW at 900 eV": -2.0}}, {"distance_Å": 1.0, "all_electrons_eV": 10.06, "VASP_eV": {"B and Ne at 400 eV": 10.22, "B_h_GW and Ne_GW at 900 eV": 10.03}, "error_in_%": {"B and Ne at 400 eV": 1.6, "B_h_GW and Ne_GW at 900 eV": -0.3}}, {"distance_Å": 1.1, "all_electrons_eV": 6.55, "VASP_eV": {"B and Ne at 400 eV": 6.785, "B_h_GW and Ne_GW at 900 eV": 6.564}, "error_in_%": {"B and Ne at 400 eV": 3.6, "B_h_GW and Ne_GW at 900 eV": 0.2}}, {"distance_Å": 1.2, "all_electrons_eV": 4.513, "VASP_eV": {"B and Ne at 400 eV": 4.71, "B_h_GW and Ne_GW at 900 eV": 4.523}, "error_in_%": {"B and Ne at 400 eV": 4.4, "B_h_GW and Ne_GW at 900 eV": 0.2}}, {"distance_Å": 1.3, "all_electrons_eV": 3.265, "VASP_eV": {"B and Ne at 400 eV": 3.389, "B_h_GW and Ne_GW at 900 eV": 3.272}, "error_in_%": {"B and Ne at 400 eV": 3.8, "B_h_GW and Ne_GW at 900 eV": 0.2}}, {"distance_Å": 1.4, "all_electrons_eV": 2.442, "VASP_eV": {"B and Ne at 400 eV": 2.51, "B_h_GW and Ne_GW at 900 eV": 2.45}}, {"distance_Å": 1.5, "all_electrons_eV": 1.859, "VASP_eV": {"B and Ne at 400 eV": 1.902, "B_h_GW and Ne_GW at 900 eV": 1.866}}, {"distance_Å": 1.6, "all_electrons_eV": 1.423, "VASP_eV": {"B and Ne at 400 eV": 1.447, "B_h_GW and Ne_GW at 900 eV": 1.43}}]}, "notes_on_the_results": {"doubts": ["At 0.35 Å a coupled-cluster amplitude is over 0.25, so one determinant describes the pair poorly, and MP2 and CCSD(T) are less sure there."]}, "run_times": ["a free atom's levels in PySCF, in r²SCAN and then Hartree–Fock, to choose its frozen core, 2 runs (1 atoms): 2 s each on 16 vCPUs (AMD EPYC).", "all-electron runs of a free atom in PySCF: a search of its configurations in r²SCAN, and then LDA, PBE0, ωB97M-V, Hartree–Fock, MP2 and CCSD(T), 2 runs (1 atoms): 5 to 6 s each on 16 vCPUs (AMD EPYC).", "all-electron runs of the pair at each distance in PySCF: a search of its configurations in r²SCAN, and then LDA, PBE0, ωB97M-V, Hartree–Fock, MP2 and CCSD(T) (2 atoms): 363 s on 16 vCPUs (AMD EPYC).", "a search of the pair's configurations, in all-electron Hartree–Fock in PySCF (2 atoms): 22 s on 16 vCPUs (AMD EPYC).", "all-electron r²SCAN single points without spin in PySCF, of the pair and its atoms (2 atoms): 9 s on 16 vCPUs (AMD EPYC)."]}